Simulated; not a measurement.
{"formula": "Ba2PtF6", "space_group": "Cmce", "property": "dielectric response", "method": {"name": "r²SCAN perturbation theory, at 0 K", "program": "dft", "known_error": "In our tests against measurements, in r²SCAN, electronic permittivities under 5, in transition metals' compounds, were typically 10% off (4 crystals), and static ones under 20 were 4% off (85, mostly measured at room temperature)."}, "notes": ["The indices and the reflectance, at normal incidence, hold well below the gap and above the vibrations, and the polarisability is by Clausius and Mossotti's relation. A single permittivity is a mean over directions, and the single index and the reflectance follow from the mean electronic permittivity. The principal indices are listed lowest first, and the birefringence is their spread.", "Tensors have x along a and y in the plane of a and b, and a Born tensor is that of the atom at its site's listed position, with a row for each direction of the field. An element's sites are numbered in the structure's order.", "The listed frequencies are harmonic, at Γ and transverse, with each degenerate set given once. Stability away from Γ wasn't calculated.", "The values leave out spin–orbit coupling.", "The remaining notes are on the crystal's structure and ground state.", "In our tests on compounds of Rh, Ir, Pd, Pt or Au with oxygen or a halogen, the gap in r²SCAN was typically 30 to 50% narrower than HSE06's, which may itself be too wide.", "With spin–orbit coupling a gap in r²SCAN is usually too narrow, so it needn't be nearer the real one than the gap without."], "structure": {"cell": {"a": 16.943, "b": 6.256, "c": 6.25}, "sites": [["Ba", "8d", 0.3393, 0, 0], ["Pt", "4a", 0, 0, 0], ["F", "8e", 0.25, 0.2428, 0.25], ["F", "16g", 0.0852, 0.1538, 0.8458]], "relaxed_in": "r²SCAN", "starting_structure": "a guess, made by putting other elements into another crystal's structure, and relaxing or resizing it with learned potentials"}, "values": {"static_permittivity": 7.16, "electronic_permittivity": 2.51, "ionic_permittivity": 4.65, "refractive_index": 1.59, "principal_refractive_indices": [1.583, 1.583, 1.589], "birefringence": 0.007, "reflectance_below_the_gap": 0.051, "electronic_polarisability_Å3_per_formula_unit": 13.3, "static_permittivity_tensor": [[7.05, 0, 0], [0, 7.25, 0], [0, 0, 7.19]], "electronic_permittivity_tensor": [[2.53, 0, 0], [0, 2.5, 0], [0, 0, 2.51]], "born_charges_e": [{"site": "Ba", "mean": 2.72, "tensor": [[2.67, 0, 0], [0, 2.75, 0.12], [0, -0.06, 2.75]]}, {"site": "Pt", "mean": 1.52, "tensor": [[2.34, 0, 0], [0, 1.11, -1.19], [0, -1.2, 1.11]]}, {"site": "F1", "mean": -1.34, "tensor": [[-1.41, 0, 0.05], [0, -1.31, 0], [0.07, 0, -1.31]]}, {"site": "F2", "mean": -1.07, "tensor": [[-1.21, -0.45, 0.46], [-0.49, -1.0, 0.21], [0.5, 0.21, -1.0]]}], "infrared_active_frequencies_cm-1": [51, 54, 91, 92, 100, 112, 141, 163, 172, 186, 202, 210, 228, 233, 251, 265, 265, 266, 496, 496, 527], "permittivity_that_each_adds": [0.34, 0.44, 0.23, 0.18, 0.84, 0.0, 0.02, 0.03, 0.62, 0.73, 0.06, 0.03, 0.12, 0.08, 0.0, 0.12, 0.11, 0.45, 0.08, 0.08, 0.1], "other_optical_frequencies_cm-1": [57, 61, 69, 73, 73, 75, 82, 110, 130, 141, 163, 174, 175, 186, 190, 191, 191, 201, 208, 233, 235, 244, 248, 291, 302, 497, 513, 513, 545, 549], "highest_polar_longitudinal_frequency_cm-1": 564}, "ground_state": {"method": "r²SCAN", "program": "dft", "energy_above_hull_meV_per_atom": 72, "magnetic_order": "none"}, "notes_on_the_results": {"notes": ["Of the 4.65 that the ions add to the mean permittivity, 0.84 comes from the vibration at 100 cm⁻¹ (kinetic energy 48% Ba, 38% Pt and 15% F), 0.73 from that at 186 cm⁻¹ (82% F and 17% Ba) and 0.62 from that at 172 cm⁻¹ (89% F and 11% Ba). The lowest vibration that adds 0.1 or more is at 51 cm⁻¹ (56% Pt, 25% F and 20% Ba), and adds 0.34. The polar vibrations' mean frequency, weighted by what each adds and taken over inverse squares, is 99 cm⁻¹.", "The lowest optical vibration's kinetic energy is 56% Pt, 25% F and 20% Ba, and the highest one's 100% F.", "The structure's symmetry forbids piezoelectricity."]}, "run_times": {"this_property": ["r²SCAN DFPT Γ-point phonons, permittivity and Born charges with their ground state (18 atoms, 36 k-points, further k-points of its own for the field's response): 47 s on 16 vCPUs (Intel Xeon)."]}}